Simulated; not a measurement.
{"formula": "BN", "space_group": "P6_3/mmc", "property": "Bader charges", "method": {"name": "r²SCAN+rVV10, with Bader's analysis of the density", "program": "our DFT code", "known_error": "In our tests on over 100 crystals, our DFT code's and VASP's mean charges of an element differed by 0.01 e in the median, and by about 0.3 e at most, in perchlorates, where our DFT code's match a calculation with all the electrons."}, "notes": ["A Bader charge is not an oxidation state: in a salt it's usually smaller, and in an alloy it also counts how the atoms share the space.", "Our own script averages the atoms' charges, and gives any maximum of the density on a bond between two like atoms of a non-metal or metalloid to those atoms.", "The remaining notes are on the crystal's structure and ground state.", "A crystal with this formula and space group has been made, but this one began from another, predicted structure, and needn't have the same arrangement of atoms.", "The gap in r²SCAN+rVV10 is typically 20 to 30% too narrow, by our tests."], "structure": {"cell": {"a": 2.5, "c": 6.587}, "sites": [["B", "2b", 0, 0, 0.25], ["N", "2c", "1/3", "2/3", 0.25]], "relaxed_in": "r²SCAN+rVV10", "starting_structure": "a calculated one from the Alexandria database"}, "values": {"mean_charges_e": {"B": 2.3, "N": -2.3}, "mean_basin_volumes_Å3": {"B": 1.9, "N": 15.9}}, "ground_state": {"method": "r²SCAN+rVV10", "program": "our DFT code", "energy_above_hull_meV_per_atom": 0, "magnetic_order": "none"}, "run_times": {"this_property": ["Our DFT code, r²SCAN+rVV10 single point with Bader charges (4 atoms, 1,350 k-points): 6 s on 4 vCPUs (AMD EPYC)."]}}